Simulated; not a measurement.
{"formula": "Ag2AuTe2", "space_group": "C2/m", "property": "optical response and colour of a metal", "method": {"name": "r²SCAN+rVV10", "program": "dft", "known_error": "In our tests on 21 metals, its reflectance near 633 nm missed the measured one by 4 percentage points in the median, but by 19 to 28 in copper, TiN and AuAl₂, and in an earlier test by 38 in VN."}, "notes": ["The spectrum is that of independent particles, without local fields or spin–orbit coupling. The free electrons' damping isn't calculated, but taken as 0.1 eV. The transitions between bands are smeared by 0.1 eV, and their lifetimes, which would smooth peaks and dips, are left out.", "The lowest plasmon is taken as the first energy at which ε₁ rises through zero with an ε₂ under 2, or under 5 if that zero is sharp. The strongest peak of energy loss can lie far higher. Over 8 eV ε₁ often grazes zero, so the plasmon can be many eV wide, and another zero could have counted. Its energy hasn't been tested against measurement."], "values": {"unscreened_plasma_energy_of_free_electrons_eV": 4.58, "least_unscreened_plasma_energy_over_polarisations_eV": 1.31, "polarisation_of_plasmon_and_onset": "in the direction in which the crystal conducts best", "lowest_plasmon_eV": 11.46, "interband_onset_eV": 0.43, "reflectance_percent": {"450 nm": 41, "550 nm": 42, "633 nm": 47, "650 nm": 48}, "permittivity_at_633_nm": {"ε1": 0.48, "ε2": 10}, "dip_in_reflectance": {"wavelength_nm": 480, "reflectance_percent": 40}, "interband_ε2": {"0.5 eV": 1.2, "0.75 eV": 6.1, "1 eV": 16, "1.25 eV": 24, "1.5 eV": 14, "2 eV": 9.7, "3 eV": 12, "5 eV": 7.4}, "colour_CIELAB": {"L*": 71, "a*": 4, "b*": 2, "C*": 4}, "sunlight_absorbed_by_an_opaque_piece_percent": 51, "daylight_through_a_10_nm_film_percent": 38, "width_of_hyperbolic_range_eV": 0.38, "absorption_of_a_small_sphere_in_water_um2_per_um3": {"400 to 700 nm": 14, "700 to 1350 nm": 4.5}, "mean_interband_ε2_from_800_to_2500_nm": 14}, "structure": {"cell": {"a": 8.827, "b": 3.909, "c": 7.783, "beta": 116.44}, "sites": [["Ag", "4i", 0.1754, 0, 0.5772], ["Au", "2a", 0, 0, 0], ["Te", "4i", 0.5258, 0, 0.7686]], "relaxed_in": "r²SCAN+rVV10", "starting_structure": "a calculated one from the Alexandria database"}, "ground_state": {"method": "r²SCAN+rVV10", "program": "dft", "energy_above_hull_meV_per_atom": 84, "magnetic_order": "none"}, "notes_on_the_results": {"notes": ["A reflectance is a flat surface's at normal incidence, and the colour is that of its mirror reflection in daylight. They and ε are means over polarisations. The film is free-standing, and the sunlight is AM1.5G. The sphere is far smaller than the wavelength, and a value for a range is a mean over photon energy. The dip is the lowest clear local minimum from 390 to 750 nm, and its place is only rough.", "The crystal is so anisotropic that the film is calculated from the whole tensor of ε, and not from its mean. The film's value is the daylight that passes through flat grains which are much wider than the wavelength, averaged over all their orientations, for unpolarised light that falls face on. A single crystal 10 nm thick would pass 32 to 47%, depending on its orientation. A film whose grains are far smaller than its thickness would pass 39%, by Bruggeman's effective medium. We haven't tested either model of the grains against a measured film, and grains of a size between them can give a value outside both.", "The free electrons' plasma energy is 4.58 eV (5.7 along b, 5.4 along c and 1.3 perpendicular to the bc plane). The plasmon is given for light polarised in the direction in which the crystal conducts best. That polarisation's ε₁ first rises through zero at 0.92 eV, but with an ε₂ of 17 that is too damped to count as a plasmon. The lowest zero that is sharp, or has little loss, is the plasmon at 11.46 eV.", "Up to 8 eV, the mean ε₂ of the transitions between bands has local peaks of 25 at 1.2 eV and 14 at 3.3 eV. For light polarised in the direction in which the crystal conducts best, the ε₂ of the transitions between bands first reaches 1 at 0.43 eV. A clear window, in which it stays under 1 just above the plasmon, is looked for only where the plasmon lies under 5 eV.", "At 633 nm, by axis, ε is −5.4 + 12i along b, −4.1 + 16i at 3° from c and 11 + 3.1i nearly perpendicular to the bc plane. Depending on the polarisation, the reflectance runs from 30 to 57%, a contrast of 27 points.", "The absorption of a small sphere of it in water has no strong, clear peak between 0.5 and 5 eV, but rises to 67 μm² per μm³ by 5 eV. The sphere's plasmon needs ε₁ near −3.5 and a small ε₂.", "From 0.42 eV to 0.80 eV the crystal is hyperbolic: ε₁ is negative for one polarisation and positive for another, and in both larger in size than ε₂. The loss matters least at 0.51 eV, where ε is −91 + 25i along b and 5.6 + 1.5i perpendicular to the bc plane. Its lower end is set by the positive ε₁, and just beyond it ε is 2.1 + 2.4i perpendicular to the bc plane. Its upper end is set by the negative ε₁, and just beyond it ε is −14 + 14i along b.", "r²SCAN+rVV10 puts the filled d bands of Ag and Au too high, so any transitions from them begin too low, in a true metal by some tenths of an eV."]}, "run_times": {"this_property": ["r²SCAN+rVV10 single point with independent-particle optics (5 atoms, 480 k-points, 240-point k-mesh for the optics, 80 bands, k·p interpolation between the k-points): 53 s on 4 vCPUs (AMD EPYC)."]}}